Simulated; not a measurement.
{"formula": "Sr4Zn3F14", "space_group": "P-62m", "property": "band gap under pressure", "method": {"name": "r²SCAN, from cells of slightly less and more volume with the shape and atoms relaxed, at 0 K", "program": "dft", "known_error": "In our tests of r²SCAN on nine mostly stiff crystals without moments, the gap's dE/d ln V was on average 1.0 eV from the measured one and its dE/dP 7 meV per GPa, though a soft crystal's error per GPa can be many times that."}, "notes": ["The remaining notes are on the crystal's structure and ground state.", "The gap of a halide in r²SCAN is typically 25 to 35% too narrow, by our tests."], "caution": "Some of these results are doubtful; see the notes after them.", "values": {"gap_slope_with_pressure_meV_per_GPa": 33.4, "gap_slope_with_log_volume_eV": -2.61, "least_direct_gap_slope_with_log_volume_eV": -2.79, "hydrostatic_bulk_modulus_GPa": 78.0}, "structure": {"cell": {"a": 6.763, "c": 7.115}, "sites": [["Sr", "2c", "1/3", "2/3", 0], ["Sr", "2e", 0, 0, 0.2382], ["Zn", "3g", 0.4582, 0, 0.5], ["F", "2d", "1/3", "2/3", 0.5], ["F", "3f", 0.7333, 0, 0], ["F", "3g", 0.7586, 0, 0.5], ["F", "6i", 0.3903, 0, 0.2325]], "relaxed_in": "r²SCAN", "starting_structure": "a measured one from the Crystallography Open Database"}, "ground_state": {"method": "r²SCAN", "program": "dft", "energy_above_hull_meV_per_atom": 6, "band_gap_eV": 5.65, "magnetic_order": "none"}, "notes_on_the_results": {"notes": ["With 2% less and more volume (steps of 0.02 in ln V), and the shape and atoms relaxed, the pressure changes by +1.63 and −1.49 GPa, which is a bulk modulus of 78.0 GPa. Each 1% of volume changes a by 0.37% and c by 0.27%.", "The r²SCAN gap changes by +53 meV when squeezed and by −51 meV when stretched, so dE/d ln V is −2.61 eV and dE/dP is 33.4 meV per GPa.", "The least direct gap changes by +57 meV when squeezed and by −54 meV when stretched, so its dE/d ln V is −2.79 eV and its dE/dP is 35.8 meV per GPa.", "Its elastic constants didn't settle whether the structure is mechanically stable, and these results are for it with its symmetry kept.", "The remaining notes are on the crystal's structure and ground state.", "The crystal's relaxation began in space group Cm with 21 atoms in the primitive cell, and ended within 0.03 Å of the higher symmetry of space group P-62m."]}, "run_times": {"this_property": ["r²SCAN relaxation in a fixed cell, 7 runs (21 atoms, 144 k-points): from 19 s (1 step) to 49 s (5 steps) on 16 vCPUs (AMD EPYC), summing to 3.8 min.", "r²SCAN single point with band energies, 3 runs (21 atoms, bands at 43 k-points): from 13 s (32 k-points) to 14 s (36 k-points) on 16 vCPUs (AMD EPYC), summing to 41 s.", "Together these used 71 vCPU-minutes."]}}